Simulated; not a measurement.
{"formula": "Pb4SeBr6", "space_group": "Imm2", "property": "Bader charges", "method": {"name": "r²SCAN+rVV10, with Bader's analysis of the density", "program": "our DFT code", "known_error": "In our tests on over 100 crystals, our DFT code's and VASP's mean charges of an element differed by 0.01 e in the median, and by about 0.3 e at most, in perchlorates, where our DFT code's match a calculation with all the electrons."}, "notes": ["Sites are numbered by element in the order of the structure's list, and are given only where an element's atoms differ by 0.05 e or more.", "A Bader charge is not an oxidation state: in a salt it's usually smaller, and in an alloy it also counts how the atoms share the space.", "Our own script averages the atoms' charges, and gives any maximum of the density on a bond between two like atoms of a non-metal or metalloid to those atoms.", "The values leave out spin–orbit coupling.", "The remaining notes are on the crystal's structure and ground state.", "Without spin–orbit coupling, the gap in r²SCAN+rVV10 of a halide of Tl or Pb is typically about 10% too narrow.", "With spin–orbit coupling a gap in r²SCAN+rVV10 is usually too narrow, so it needn't be nearer the real one than the gap without."], "values": {"mean_charges_e": {"Pb": 1.16, "Se": -0.88, "Br": -0.63}, "charges_of_unlike_sites_e": {"Pb1": 1.14, "Pb2": 1.05, "Pb3": 1.23}, "mean_basin_volumes_Å3": {"Pb": 25.4, "Se": 34.6, "Br": 33.3}}, "structure": {"cell": {"a": 4.332, "b": 15.765, "c": 9.859}, "sites": [["Pb", "2a", 0, 0, 0], ["Pb", "2b", 0, 0.5, 0.0315], ["Pb", "4d", 0, 0.2452, 0.7776], ["Se", "2a", 0, 0, 0.7147], ["Br", "4d", 0, 0.1189, 0.2949], ["Br", "4d", 0, 0.3102, 0.078], ["Br", "4d", 0, 0.3629, 0.4687]], "relaxed_in": "r²SCAN+rVV10", "starting_structure": "a calculated one from the Materials Project"}, "ground_state": {"method": "r²SCAN+rVV10", "program": "our DFT code", "energy_above_hull_meV_per_atom": 28, "magnetic_order": "none"}, "run_times": {"this_property": ["Our DFT code, r²SCAN+rVV10 single point with Bader charges (11 atoms, 135 k-points): 50 s on 4 vCPUs (AMD EPYC)."]}}